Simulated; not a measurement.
{"formula": "CaRh6Ge4", "space_group": "P-6m2", "property": "plasma frequency and Fermi velocity", "method": {"name": "r²SCAN", "program": "The DFT code and BoltzTraP2 26.3.1", "known_error": "In our tests on 28 metals, its plasma frequencies missed the measured ones by 13% in the median and were mostly too high, most of all in the magnets Fe and FeSn, at 1.7 and 2.6 times the measured."}, "notes": ["BoltzTraP2 interpolated the bands from 273 irreducible k-points. The sums over the Fermi surface are at 300 K, without spin–orbit coupling. The plasma frequency is Drude's, unscreened. All electrons are taken to have one mean free path λ, which isn't calculated. Correlations that make electrons heavier are left out."], "values": {"plasma_frequency_eV": 3.15, "rms_fermi_velocity_1e5_m_per_s": 3.89, "resistivity_times_mean_free_path_1e-16_ohm_m2": 21.3, "lowest_plasma_frequency_eV": 2.98, "highest_plasma_frequency_eV": 3.45, "resistivity_times_mean_free_path_along_best_axis_1e-16_ohm_m2": 18.2, "resistivity_times_mean_free_path_along_worst_axis_1e-16_ohm_m2": 23.3}, "structure": {"cell": {"a": 7.165, "c": 3.814}, "sites": [["Ca", "1a", 0, 0, 0], ["Rh", "3j", 0.5337, 0.4663, 0], ["Rh", "3k", 0.2001, 0.7999, 0.5], ["Ge", "1c", "1/3", "2/3", 0], ["Ge", "3k", 0.803, 0.197, 0.5]], "relaxed_in": "r²SCAN", "starting_structure": "a calculated one from the Open Quantum Materials Database"}, "ground_state": {"method": "r²SCAN", "program": "dft", "energy_above_hull_meV_per_atom": 0, "magnetic_order": "none"}, "notes_on_the_results": {"notes": ["The plasma frequency is 2.98 eV in the ab plane and 3.45 along c, with a root mean square of 3.15. On their own k-mesh, these sums have 0.39 states per eV and atom at the Fermi level.", "The resistivity times λ is 23.3 × 10⁻¹⁶ Ω m² in the ab plane and 18.2 along c, with a harmonic mean of 21.3."]}, "run_times": {"this_property": ["r²SCAN single point with band energies (11 atoms, 360 k-points, bands at 56 k-points): 33 s on 4 vCPUs (Intel Xeon).", "r²SCAN single point with band energies, 4 runs (11 atoms, 360 k-points): from 14 s (bands at 108 k-points) to 29 s (bands at 320 k-points) on 16 vCPUs (AMD EPYC), summing to 90 s.", "BoltzTraP2, band interpolation and Boltzmann transport, 3 runs (11 atoms, 7 bands): from 4 s (56 irreducible k-points) to 5 s (108 irreducible k-points) on 4 vCPUs (AMD EPYC), summing to 13 s.", "Together these used 27 vCPU-minutes."]}}